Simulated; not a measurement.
{"material": "amorphous SiO₂/largely crystalline HfO₂ with an oxide layer of 50% Sc and 50% Te", "family": "dipole layers between amorphous silica and largely crystalline hafnia", "design": {"dopant": "Sc", "codopant": "Te", "share": 50}, "added_cations_1e14_per_cm2": {"Sc": 3.63, "Te": 3.63}, "method": "Learned potentials made this structure. NEP89 quenched the two films, and PET-MAD relaxed them, and then, with every mass set to 25 u, melted the middle of the stack at 5000 K, held it at 3200 K for 4.5 ps, cooled it to 1400 K in 9 ps and then to 100 K, and relaxed it. r²SCAN at 500 eV (PAW, Γ point, dipole correction) then relaxed it for up to 12 steps, towards 0.12 eV/Å. Atoms tagged 0 stayed where the potentials put them, and those tagged 2 moved as one body. The undoped stacks' and crystalline oxides' values were calculated beforehand in the DFT code, with the same PAW files. A threshold shift is the vacuum step of a blank, which is the same stack with a layer of HfO₂, less this stack's.", "check_against_measurements": "This method missed its check: for six elements, differences between mean shifts were 0.32 V off, where 0.25 was allowed and predicting no change gives 0.44. That supports a large change's direction, and not its size. The other quantities are unchecked. Measured with Sc alone, in other stacks: −0.05 V for a whole film of its oxide, with fixed charge taken out (Adachi et al., ECS Transactions 11(4), 157, 2007). No measured shift was compared for Te.", "limits": "There is no silicon channel, gate metal or fixed charge, and the layer was put at the interface by hand. The potentials have no explicit long-range electrostatics. PET-MAD's energies favour large dipoles more than r²SCAN's do, so it probably exaggerates differences between layers. The slab's free faces can set its gap. The melt's height is fixed by an assumed volume for each oxide, which the added thickness mostly repeats.", "note": "This is one small glass. Its step scatters from glass to glass by 0.6 to 1.2 V, depending on the layer, so only the mean of many is a prediction. A state's shares are as the DFT code divides it among the atoms, and another division would give other shares.", "zero_of_the_shifts": "The blank only adds HfO₂ to HfO₂, which should shift nothing, yet its vacuum step lies 0.26 ± 0.05 V from that of the stack with no layer, for an unknown cause. So the zero of these shifts is unsure by about that much, and those from the blank were mostly more negative than the measured ones.", "threshold_shift_of_all_cells_V": {"mean": -0.511, "standard_error": 0.065, "cells": 126, "mean_from_the_stack_with_no_layer": -0.248}, "r2SCAN": {"vacuum_step_hafnia_less_silica_eV": -0.623, "slab_gap_eV": 3.892, "highest_filled_state_shares": {"O": 0.96, "Si": 0.0, "Hf": 0.04, "Sc": 0.0, "Te": 0.0}, "lowest_empty_state_shares": {"O": 0.46, "Si": 0.0, "Hf": 0.18, "Sc": 0.01, "Te": 0.34}, "threshold_shift_V": -0.262, "largest_force_left_eV_per_angstrom": 0.368, "dopants": {"Sc": {"effective_coordination_number": 4.87, "oxygen_bond_angstrom": 2.06, "share_of_its_oxygens_on_Si": 0.28, "share_of_its_oxygens_on_Hf": 0.5}, "Te": {"effective_coordination_number": 3.46, "oxygen_bond_angstrom": 1.938, "share_of_its_oxygens_on_Si": 0.07, "share_of_its_oxygens_on_Hf": 0.57}}, "Si_O_Si_bridges": 44, "oxygens_on_one_Si": 7, "O_O_bonds": 0}, "structure_from_the_learned_potentials": {"cell_angstrom": [10.5, 10.5, 29.0], "elements": "O Si O O O O Si O O O Si O O Si O O Si Si Si O O Si O O O Si Si O Si O O O Si O O Si Si O O Si O Si O Si O O O O Si Si O O Si O O Si O O Si O O O O O O O Si O O O Si O O O Hf O O O O O Hf O O Hf O O Hf O O O Hf O O O Hf O O O Hf O Hf O O O O O O O O O O O Hf O O Hf Hf Hf O O Hf O O Hf Hf Hf Hf Hf Hf Hf O O O Hf Hf Hf O O O O O O Hf O O O O Sc Te O O O O Te Sc Sc Te O O O Sc O O O Te O", "tags": "0100100010110011011101001011001101001001100010000001001000010111011011111122122211121122122121122121112221121222221121222221212221111111211112121111111111111111111111", "positions_angstrom": [[7.891, 5.193, 6.202], [9.358, 1.837, 10.401], [6.822, 0.282, 7.931], [1.609, 0.13, 7.882], [1.825, 2.152, 10.08], [0.536, 1.276, 5.76], [8.693, 3.921, 6.866], [8.406, 7.182, 7.903], [4.606, 8.409, 11.636], [0.491, 7.145, 7.795], [8.94, 4.632, 9.968], [7.882, 1.792, 9.707], [2.058, 3.404, 5.252], [9.74, 7.282, 8.841], [9.773, 6.039, 9.935], [6.816, 9.342, 10.257], [4.563, 2.6, 8.14], [3.106, 7.763, 11.44], [3.851, 5.067, 12.653], [9.703, 3.427, 10.728], [5.439, 8.671, 7.635], [1.876, 9.707, 13.323], [3.94, 5.146, 5.113], [1.858, 6.798, 5.522], [2.696, 4.811, 9.498], [4.308, 0.776, 5.811], [6.225, 5.71, 10.73], [2.009, 8.864, 11.929], [6.03, 9.64, 8.785], [7.02, 7.79, 5.729], [7.16, 7.022, 10.942], [5.41, 0.396, 12.236], [7.302, 1.797, 8.197], [9.305, 8.497, 9.848], [4.41, 7.724, 5.367], [0.564, 7.515, 6.199], [8.066, 8.349, 10.923], [9.622, 7.086, 5.571], [4.414, 2.258, 5.063], [2.87, 3.392, 10.319], [0.469, 9.359, 14.107], [1.221, 1.483, 8.684], [6.127, 2.892, 8.238], [3.434, 6.524, 5.849], [5.352, 5.271, 12.012], [3.928, 3.719, 7.186], [5.436, 10.142, 5.454], [4.317, 1.161, 7.403], [8.194, 6.815, 6.322], [3.628, 3.622, 5.597], [8.135, 2.38, 6.913], [3.002, 6.421, 12.312], [0.884, 2.815, 6.181], [3.536, 6.479, 7.459], [10.196, 1.263, 9.114], [1.424, 10.497, 6.26], [8.848, 4.271, 8.426], [2.868, 0.084, 5.524], [5.616, 8.594, 6.018], [9.509, 0.975, 11.709], [0.703, 9.109, 5.941], [7.404, 4.635, 10.491], [3.104, 3.791, 11.879], [4.75, 10.179, 9.66], [10.112, 3.799, 6.092], [4.18, 2.698, 9.685], [3.584, 6.112, 9.043], [1.507, 2.741, 7.697], [5.16, 5.922, 9.498], [0.967, 6.063, 14.923], [5.26, 9.794, 11.157], [2.961, 7.387, 9.864], [3.606, 0.175, 18.007], [10.3, 5.803, 20.308], [10.178, 0.475, 22.408], [8.431, 9.858, 22.121], [7.542, 1.142, 13.815], [6.679, 9.536, 23.933], [8.43, 7.135, 21.929], [8.426, 1.885, 21.921], [10.391, 9.919, 16.103], [4.329, 2.853, 17.558], [3.645, 2.005, 14.756], [4.928, 8.389, 23.51], [2.746, 3.07, 19.686], [1.738, 0.845, 12.991], [1.427, 8.391, 23.514], [1.427, 4.612, 22.123], [8.571, 9.693, 15.258], [4.928, 9.859, 22.118], [8.427, 3.136, 23.507], [6.101, 4.759, 16.958], [8.428, 4.61, 22.121], [3.196, 9.533, 14.2], [5.048, 8.199, 19.875], [3.179, 1.844, 23.877], [3.182, 7.095, 23.886], [5.494, 10.353, 15.686], [6.678, 5.724, 22.412], [5.64, 8.648, 17.973], [5.411, 6.752, 17.017], [0.057, 0.633, 20.29], [4.926, 4.611, 22.122], [6.675, 7.096, 23.881], [6.677, 1.844, 23.875], [6.294, 1.3, 18.861], [0.242, 8.639, 19.672], [4.924, 7.136, 21.926], [8.711, 9.755, 17.902], [4.926, 1.885, 21.921], [10.174, 1.842, 23.88], [1.427, 9.86, 22.12], [3.177, 0.475, 22.406], [1.424, 7.138, 21.931], [1.625, 9.097, 17.195], [8.62, 8.826, 19.661], [8.429, 8.388, 23.512], [1.436, 6.97, 19.861], [3.176, 9.537, 23.934], [1.424, 1.887, 21.924], [4.926, 3.136, 23.507], [10.18, 9.535, 23.937], [10.175, 7.093, 23.889], [7.094, 9.435, 16.597], [10.177, 5.726, 22.415], [9.409, 5.606, 18.465], [1.426, 3.138, 23.509], [6.68, 0.473, 22.406], [3.176, 5.726, 22.414], [4.389, 1.632, 19.212], [5.227, 6.389, 19.055], [3.001, 8.4, 19.635], [6.747, 9.139, 20.349], [3.963, 4.624, 18.902], [3.528, 9.8, 16.208], [1.765, 10.053, 19.099], [6.677, 4.284, 23.935], [2.993, 5.735, 20.299], [0.992, 6.095, 18.078], [8.479, 3.938, 18.823], [9.195, 5.29, 16.407], [10.177, 4.283, 23.937], [6.822, 3.135, 18.142], [3.176, 4.284, 23.937], [8.233, 7.112, 18.854], [1.732, 0.58, 15.816], [3.906, 4.85, 14.217], [4.574, 3.793, 15.758], [1.68, 1.98, 14.538], [6.928, 7.566, 16.005], [1.189, 1.423, 18.28], [3.075, 0.499, 20.365], [5.507, 3.653, 19.633], [0.864, 2.421, 19.878], [5.414, 1.118, 14.083], [2.008, 6.809, 16.484], [8.133, 2.596, 14.886], [6.142, 2.937, 14.76], [7.815, 1.994, 16.63], [10.174, 7.841, 16.336], [9.147, 10.415, 13.313], [3.555, 5.429, 17.04], [8.399, 8.847, 12.364], [3.802, 7.805, 16.242], [9.644, 6.542, 15.079], [10.021, 1.325, 14.895]]}, "structure_after_r2SCAN": {"cell_angstrom": [10.5, 10.5, 29.0], "elements": "O Si O O O O Si O O O Si O O Si O O Si Si Si O O Si O O O Si Si O Si O O O Si O O Si Si O O Si O Si O Si O O O O Si Si O O Si O O Si O O Si O O O O O O O Si O O O Si O O O Hf O O O O O Hf O O Hf O O Hf O O O Hf O O O Hf O O O Hf O Hf O O O O O O O O O O O Hf O O Hf Hf Hf O O Hf O O Hf Hf Hf Hf Hf Hf Hf O O O Hf Hf Hf O O O O O O Hf O O O O Sc Te O O O O Te Sc Sc Te O O O Sc O O O Te O", "tags": "0100100010110011011101001011001101001001100010000001001000010111011011111122122211121122122121122121112221121222221121222221212221111111211112121111111111111111111111", "positions_angstrom": [[7.891, 5.193, 6.202], [9.375, 1.807, 10.345], [6.822, 0.282, 7.931], [1.609, 0.13, 7.882], [1.812, 2.143, 10.08], [0.536, 1.276, 5.76], [8.693, 3.921, 6.866], [8.406, 7.182, 7.903], [4.621, 8.414, 11.628], [0.491, 7.145, 7.795], [8.962, 4.616, 9.968], [7.873, 1.792, 9.709], [2.058, 3.404, 5.252], [9.74, 7.282, 8.841], [9.79, 6.026, 9.926], [6.821, 9.312, 10.239], [4.563, 2.6, 8.14], [3.142, 7.736, 11.41], [3.876, 5.028, 12.639], [9.708, 3.394, 10.724], [5.439, 8.671, 7.635], [1.923, 9.622, 13.248], [3.94, 5.146, 5.113], [1.858, 6.798, 5.522], [2.722, 4.794, 9.493], [4.308, 0.776, 5.811], [6.253, 5.7, 10.729], [2.0, 8.804, 11.836], [6.03, 9.64, 8.785], [7.02, 7.79, 5.729], [7.176, 7.014, 10.974], [5.516, 0.388, 12.225], [7.302, 1.797, 8.197], [9.309, 8.486, 9.852], [4.41, 7.724, 5.367], [0.564, 7.515, 6.199], [8.076, 8.352, 10.94], [9.622, 7.086, 5.571], [4.414, 2.258, 5.063], [2.87, 3.375, 10.313], [0.499, 9.402, 14.016], [1.221, 1.483, 8.684], [6.127, 2.892, 8.238], [3.434, 6.524, 5.849], [5.377, 5.223, 11.997], [3.928, 3.719, 7.186], [5.436, 10.142, 5.454], [4.317, 1.161, 7.403], [8.194, 6.815, 6.322], [3.628, 3.622, 5.597], [8.135, 2.38, 6.913], [3.054, 6.385, 12.275], [0.884, 2.815, 6.181], [3.536, 6.479, 7.459], [10.167, 1.32, 9.0], [1.424, 10.497, 6.26], [8.848, 4.271, 8.426], [2.868, 0.084, 5.524], [5.616, 8.594, 6.018], [9.645, 0.835, 11.537], [0.703, 9.109, 5.941], [7.435, 4.625, 10.507], [3.105, 3.76, 11.874], [4.762, 10.188, 9.666], [10.112, 3.799, 6.092], [4.174, 2.673, 9.682], [3.617, 6.091, 9.033], [1.507, 2.741, 7.697], [5.196, 5.897, 9.483], [1.456, 6.173, 14.868], [5.288, 9.794, 11.158], [3.009, 7.37, 9.837], [4.119, 0.129, 17.774], [11.081, 5.602, 20.197], [10.994, 0.253, 22.317], [9.246, 9.637, 22.03], [7.823, 1.344, 13.592], [7.494, 9.315, 23.842], [9.245, 6.913, 21.838], [9.242, 1.664, 21.831], [10.661, 9.827, 16.195], [4.581, 2.91, 17.427], [3.925, 1.751, 14.757], [5.743, 8.168, 23.419], [3.542, 2.954, 19.742], [2.047, 0.745, 12.902], [2.243, 8.169, 23.423], [2.243, 4.391, 22.033], [8.879, 10.122, 15.358], [5.743, 9.638, 22.028], [9.243, 2.915, 23.417], [6.562, 4.765, 16.992], [9.244, 4.388, 22.031], [3.13, 9.185, 14.18], [5.748, 8.221, 19.949], [3.995, 1.622, 23.786], [3.998, 6.874, 23.795], [5.839, 10.361, 15.502], [7.494, 5.502, 22.322], [6.181, 8.768, 18.082], [5.991, 6.962, 17.027], [0.836, 0.476, 20.218], [5.741, 4.39, 22.032], [7.49, 6.874, 23.79], [7.493, 1.623, 23.785], [6.854, 1.152, 17.987], [0.957, 8.501, 19.654], [5.74, 6.915, 21.835], [9.382, 9.817, 17.877], [5.741, 1.664, 21.831], [10.99, 1.621, 23.79], [2.243, 9.639, 22.03], [3.993, 0.253, 22.316], [2.24, 6.917, 21.84], [2.093, 9.092, 17.105], [9.383, 8.838, 19.632], [9.245, 8.167, 23.421], [2.188, 6.826, 19.768], [3.992, 9.315, 23.843], [2.24, 1.666, 21.833], [5.742, 2.915, 23.417], [10.995, 9.314, 23.846], [10.991, 6.872, 23.799], [7.409, 9.835, 16.73], [10.993, 5.505, 22.325], [10.091, 5.608, 18.403], [2.242, 2.917, 23.419], [7.495, 0.252, 22.315], [3.992, 5.505, 22.324], [5.015, 1.541, 18.898], [5.953, 6.417, 19.048], [3.7, 8.28, 19.55], [7.5, 9.284, 20.283], [4.779, 4.582, 18.78], [3.825, 9.922, 15.953], [2.452, 9.938, 19.03], [7.493, 4.063, 23.844], [3.741, 5.582, 20.188], [1.603, 6.166, 17.926], [9.094, 3.955, 18.711], [9.74, 5.27, 16.334], [10.993, 4.062, 23.847], [7.564, 3.18, 17.806], [3.991, 4.063, 23.846], [8.96, 7.118, 18.861], [1.792, 0.65, 15.686], [3.951, 4.751, 14.194], [4.92, 3.846, 15.711], [1.956, 1.986, 14.354], [7.422, 7.86, 16.075], [1.97, 1.392, 18.29], [3.975, 0.297, 20.223], [6.223, 3.319, 19.364], [1.67, 2.338, 19.878], [5.797, 1.233, 14.025], [2.677, 6.837, 16.352], [8.588, 2.847, 14.461], [6.472, 3.025, 14.774], [8.657, 2.379, 16.256], [10.44, 7.853, 16.272], [9.308, 10.454, 13.268], [4.172, 5.544, 17.005], [8.4, 8.902, 12.364], [4.393, 7.974, 16.226], [10.128, 6.52, 15.006], [10.31, 1.756, 14.224]]}, "run_times": ["melt and quench of 2 cells with the learned potential PET-MAD, 64 runs (166 atoms): 2,055 to 4,814 s each on 4 vCPUs (AMD EPYC, Intel Xeon).", "r²SCAN relaxation, 128 runs (166 atoms): 116 to 928 s each on 16 vCPUs (AMD EPYC, Intel Xeon).", "HSE06 single point, 4 runs (166 atoms): 445 to 542 s each on 16 vCPUs (AMD EPYC)."]}